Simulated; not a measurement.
{"material": "amorphous Al₂SiO₅", "defect": "Cr in place of Si", "method": "These results are calculated by density functional theory, in the hybrid HSE06 unless a key names another functional. The film is modelled by 6 periodic cells, with no surface, which were chosen from 8 for a low energy, a wide gap and few dangling bonds. First the learned potential PET-MAD-S 1.6 quenched them from the melt at about 70 K/ps, with springs to keep hot anions from pairing. r²SCAN then aged each by keeping whichever of over 100 local disturbances lowered it, and r²SCAN+rVV10 relaxed it to zero stress. Plain r²SCAN then relaxed its atoms once more. Each site is a random Si atom of a cell. The film only relaxes about the defect, and isn't melted or annealed with it, so an impurity that was there during growth may be bonded otherwise. Our plane-wave PAW DFT code relaxed each charge at fixed volume and spin, first in r²SCAN (500 eV) from distorted starts and from the neighbouring charges' structures, and then in HSE06 (450 eV) from the best of those, and at some sites also from the bond that two holes make in the cell with nothing added, at the k-point (¼, ¼, ¼), with Γ too for the band edges. Spin–orbit coupling and zero-point motion are left out. Charged cells have Kumagai and Oba's correction, and vertical levels that of Gake et al., both in our own code, with the film's dielectric constants from perturbation theory in r²SCAN, at Γ in one to three of its cells. A carrier that is trapped away from the defect gets a point charge of its own, even in a neutral cell. Where such a neutral has one pair and no spin, the defect's point charge is shifted by the dipole of the ions' moves. With a distant carrier the correction is rough, and can be off by more than the error stated below.", "known_error": "In our tests, mostly on vacancies, H and main-group guests in oxides and nitrides, a site's thermodynamic level in HSE06 moved by 0.05 eV in VASP at the same structures (root mean square), by 0.2 in a cell four times as large, and by 0.2 with 60% more starts, which moved a mean of six sites by 0.1. Most hardly moved, and a few by 1 eV or more. Those starts moved HSE06's vertical levels by 0.4 eV, and formation energies in both HSE06 and r²SCAN by 0.2, apart from two sites in Si₃N₄. Where we compared them, HSE06's gaps of such cells lay from about 1.5 eV under measured ones (SiO₂ and AlN) to about 1 over (Nb₂O₅), so whether a level near an edge is in a real film's gap isn't settled.", "check_against_measurements": "In HSE06, eleven vertical levels in amorphous oxides were 0.9 eV from measured absorption, photoemission and detrapping energies (root mean square), which misses our bar of 0.6, though an absorption also has the attraction that these leave out. The error in a change was 1.2 eV, against 2.1 for predicting none. HSE06's thermodynamic levels in two silicate glasses failed against redox potentials in melts: under 80% of pairs were in order, and changes were worse than predicting none. A melt compensates each charge and these cells don't, and the errors follow the defect's charge, by about 1 eV for each unit.", "warnings": ["Some of these results are doubtful; see the notes after them."], "definitions": "A level is the Fermi level at which two relaxed charges are equal in energy, whatever barrier lies between them. A vertical level keeps the atoms of its first charge, and has no attraction between electron and hole. Each method's edges are its own highest filled and lowest empty levels of the same cell with nothing added. They can be tail states, and they and the film's own traps can lie on the miscoordinated atoms that a fast quench leaves. U is the level at which a charge gains an electron less that at which it loses one. It is given only at sites where every carrier is on or beside the defect, and the spin on the Cr changes in both steps with no bond between anions made or broken, so its mean needn't be the difference of the mean levels. A carrier counts as spread if under about half of it lies in a sphere of 15 atoms' volume. So small a cell can't hold a shallow, hydrogen-like state. A state with no unpaired electron is spin-restricted. Some vertical levels' final states were also tried with two unpaired electrons, of parallel or opposed spins, and the lowest that is on or beside the defect counts. Each method has its own state of each charge, which is the lowest that it found before any correction, except that one with a spread carrier has to be 0.7 eV lower to count, and one with a carrier trapped elsewhere 0.5 eV. Charges that weren't tried can be lower, as the film itself can trap further carriers. A bond is any contact within 0.45 Å of the covalent radii's sum that no third atom bridges at over 80°. But two cations, or two anions, that have two N or O neighbours in common count as bonded only if they share a filled orbital near the gap. Formation energies have the Fermi level at the method's own valence edge, and exchange atoms with bcc Cr and Si. They leave out what the glass itself gained, where undoing the defect shows a gain. If the Cr held all the change, its formal valence would be the charge plus 4. An atom's spin or share is that in its Voronoi cell. Where a state lists contacts between the film's cations, two that have an N or O neighbour in common appear only if they share a filled orbital near the gap. A real bond can be missing from that list.", "charges_tried": ["+2", "+1", "0", "−1", "−2"], "site": "2 of 6", "place_angstrom": [5.55, 0.85, 10.54], "bonds_of_the_Si_that_was_there_in_r2scan": "O at 1.59, O at 1.60, O at 1.61, O at 1.68 Å", "the_host_cells_atoms_by_number_of_bonds_in_r2scan": {"Al": {"4": 16, "5": 11, "6": 1}, "O": {"2": 30, "3": 38, "4": 2}, "Si": {"4": 13, "5": 1}}, "structure_before_relaxing_made_from_the_r2scan_host": {"lattice_angstrom": [[11.079, -0.088, 0.298], [-0.092, 10.997, 0.283], [0.301, 0.283, 11.0]], "positions_angstrom": {"Al1": [8.32, 9.48, 2.45], "Al2": [10.05, 2.22, 4.57], "Al3": [3.9, 4.94, 5.6], "Al4": [10.62, 6.99, 7.63], "Al5": [1.14, 9.15, 8.44], "Al6": [11.02, 3.93, 8.86], "Al7": [6.73, 7.76, 1.26], "Al8": [3.5, 9.99, 9.4], "Al9": [7.45, 3.25, 11.13], "Al10": [9.58, 10.1, 8.43], "Al11": [2.56, 9.08, 6.22], "Al12": [9.04, 7.84, 9.87], "Al13": [9.25, 2.22, 7.67], "Al14": [9.83, 6.77, 1.88], "Al15": [8.51, 3.86, 2.86], "Al16": [9.54, 1.32, 1.43], "Al17": [9.08, 5.54, 4.96], "Al18": [2.67, 10.23, 3.21], "Al19": [0.98, 4.23, 3.86], "Al20": [1.66, 1.98, 1.41], "Al21": [7.14, 1.62, 5.82], "Al22": [6.53, 9.28, 9.59], "Al23": [8.64, 0.31, 10.36], "Al24": [6.57, 4.61, 5.22], "Al25": [4.54, 7.04, 9.1], "Al26": [0.09, 7.11, 4.33], "Al27": [6.05, 2.32, 2.96], "Al28": [8.04, 5.15, 8.1], "O29": [1.95, 9.27, 10.18], "O30": [0.46, 5.68, 8.0], "O31": [9.19, 2.15, 3.0], "O32": [6.58, 2.79, 4.61], "O33": [3.12, 4.11, 4.31], "O34": [7.68, 5.02, 3.88], "O35": [10.85, 0.31, 4.79], "O36": [7.87, 5.13, 6.3], "O37": [8.77, 2.04, 11.02], "O38": [8.8, 9.84, 4.04], "O39": [9.01, 0.75, 8.56], "O40": [4.33, 9.93, 3.52], "O41": [2.69, 5.3, 6.7], "O42": [7.09, 3.27, 1.89], "O43": [9.29, 3.86, 8.23], "O44": [2.78, 7.23, 0.8], "O45": [4.39, 2.6, 2.6], "O46": [6.68, 2.18, 7.42], "O47": [2.12, 1.47, 8.75], "O48": [9.19, 9.67, 6.52], "O49": [2.08, 0.93, 2.95], "O50": [10.76, 4.17, 10.54], "O51": [5.41, 6.93, 7.6], "O52": [6.47, 0.67, 2.85], "O53": [2.1, 10.29, 4.94], "O54": [2.97, 2.56, 10.99], "O55": [4.42, 0.45, 9.49], "O56": [5.19, 3.97, 6.36], "O57": [4.92, 6.14, 10.51], "O58": [1.19, 8.13, 6.9], "O59": [0.13, 1.49, 0.96], "O60": [1.9, 1.23, 6.1], "O61": [2.02, 9.55, 1.78], "O62": [4.74, 0.02, 0.97], "O63": [0.26, 10.78, 8.01], "O64": [2.81, 6.72, 8.91], "O65": [0.75, 2.51, 4.41], "O66": [9.88, 6.75, 10.98], "O67": [11.14, 8.75, 4.73], "O68": [10.19, 6.49, 6.04], "O69": [4.82, 8.81, 9.49], "O70": [8.16, 4.76, 10.61], "O71": [8.91, 10.67, 1.36], "O72": [9.78, 6.63, 3.64], "O73": [10.52, 8.4, 8.78], "O74": [4.28, 3.05, 8.61], "O75": [5.27, 7.12, 1.75], "O76": [6.09, 2.35, 10.58], "O77": [10.08, 4.07, 4.4], "O78": [3.99, 8.23, 5.79], "O79": [9.46, 4.86, 1.74], "O80": [6.57, 9.38, 2.09], "O81": [3.86, 5.07, 1.9], "O82": [1.8, 3.55, 2.3], "O83": [0.22, 7.73, 1.23], "O84": [6.73, 8.28, 5.76], "O85": [7.4, 9.39, 8.09], "O86": [1.94, 4.03, 8.9], "O87": [8.38, 7.82, 1.85], "O88": [5.28, 6.05, 5.12], "O89": [7.28, 7.98, 10.51], "O90": [6.83, 10.92, 5.97], "O91": [6.76, 10.86, 10.44], "O92": [8.91, 6.65, 8.48], "O93": [9.09, 9.67, 10.1], "O94": [6.51, 4.49, 8.61], "O95": [1.26, 5.91, 4.01], "O96": [2.74, 9.84, 7.84], "O97": [8.93, 1.95, 5.95], "O98": [11.11, 2.34, 7.89], "Si99": [5.34, 7.43, 6.08], "Si100": [1.15, 1.21, 7.51], "Si101": [1.43, 0.9, 4.54], "Si102": [9.64, 5.13, 11.1], "Si103": [7.43, 9.55, 6.48], "Si104": [10.03, 9.82, 5.03], "Si105": [1.62, 8.35, 0.8], "Si106": [2.1, 5.53, 8.14], "Si107": [5.66, 3.39, 7.85], "Si108": [2.92, 2.74, 9.41], "Si109": [3.39, 3.83, 2.73], "Si110": [5.46, 10.49, 2.56], "Si111": [4.12, 6.33, 0.95], "Cr112": [5.55, 0.85, 10.54]}}, "gap_in_hse06_ev": 5.74, "gap_in_r2scan_ev": 4.62, "levels": [{"charges": "+2/+1", "above_valence_edge_in_hse06_ev": 0.8, "below_conduction_edge_in_hse06_ev": 4.94, "above_valence_edge_in_r2scan_ev": -0.78, "notes_on_hse06": ["Here a carrier lies mainly on the film's atoms beyond the defect's first neighbours at charge +2, in a trap that the film has anyway or that the defect made."]}, {"charges": "+1/0", "above_valence_edge_in_hse06_ev": 1.09, "below_conduction_edge_in_hse06_ev": 4.65, "above_valence_edge_in_r2scan_ev": 0.74}, {"charges": "0/−1", "above_valence_edge_in_hse06_ev": 2.83, "below_conduction_edge_in_hse06_ev": 2.92, "above_valence_edge_in_r2scan_ev": 2.34}, {"charges": "−1/−2", "above_valence_edge_in_hse06_ev": 4.39, "below_conduction_edge_in_hse06_ev": 1.36, "above_valence_edge_in_r2scan_ev": 3.86}], "vertical_levels": [{"from_charge": "+1", "to_charge": "0", "above_valence_edge_in_hse06_ev": 2.33, "below_conduction_edge_in_hse06_ev": 3.41}, {"from_charge": "0", "to_charge": "+1", "above_valence_edge_in_hse06_ev": -0.1, "below_conduction_edge_in_hse06_ev": 5.85, "notes_on_hse06": ["Here it lies within the valence band."]}, {"from_charge": "0", "to_charge": "−1", "above_valence_edge_in_hse06_ev": 5.29, "below_conduction_edge_in_hse06_ev": 0.45}, {"from_charge": "−1", "to_charge": "−2", "above_valence_edge_in_hse06_ev": 6.37, "below_conduction_edge_in_hse06_ev": -0.63, "notes_on_hse06": ["Here it lies within the conduction band."]}, {"from_charge": "−2", "to_charge": "−1", "above_valence_edge_in_hse06_ev": 1.77, "below_conduction_edge_in_hse06_ev": 3.98}], "u_by_charge_in_hse06_ev": {"0": 1.74, "−1": 1.56}, "states_in_hse06": [{"charge": "+2", "unpaired_electrons": 2, "carriers": "some trapped elsewhere in the film", "lowest_of_the_charges_tried_at_fermi_levels": "below 0.80 eV", "formation_energy_in_r2scan_ev": 3.66, "correction_included_in_hse06_ev": 1.17, "bonds_of_the_added_Cr": "O at 1.71, O at 1.73, O at 1.73, O at 1.86 Å", "new_bonds_between_anions": ["O72–O95 at 1.48 Å"], "atoms_with_most_spin": [{"atom": "Cr112", "spin": 1.84}], "trapped_pairs": [{"what": "two holes, in a new bond", "mainly_on": [{"atom": "O72", "from_the_added_atom_angstrom": 8.4, "bonds": "O at 1.48, Al at 1.89, Al at 1.91 Å"}, {"atom": "O95", "from_the_added_atom_angstrom": 8.0, "bonds": "O at 1.48, Al at 1.86, Al at 1.91 Å"}]}], "other_minima": [{"uncorrected_energy_over_this_in_hse06_ev": 0.63, "unpaired_electrons": 2}, {"uncorrected_energy_over_this_in_hse06_ev": 1.34, "unpaired_electrons": 0, "carriers": "on or beside the defect"}], "unpaired_electrons_tried_in_either_method": [0, 2], "starts": {"HSE06": 3, "r²SCAN": 16}, "largest_force_ev_per_angstrom": 0.023, "relaxed_positions_of_atoms_that_moved_over_0.15_angstrom": {"Al5": [0.99, 9.41, 8.8], "Al7": [6.95, 7.68, 1.36], "Al8": [3.54, 9.81, 9.26], "Al10": [9.39, 10.27, 8.34], "Al11": [2.46, 8.92, 6.17], "Al13": [8.88, 2.29, 7.66], "Al14": [10.08, 6.76, 1.8], "Al17": [9.14, 5.3, 5.22], "Al26": [0.18, 7.39, 4.75], "Al28": [7.97, 5.17, 8.25], "O29": [2.04, 9.41, 10.28], "O33": [2.84, 4.47, 4.23], "O34": [7.87, 5.03, 3.99], "O36": [7.83, 5.02, 6.42], "O38": [8.56, 10.18, 4.08], "O39": [8.88, 0.84, 8.61], "O41": [2.68, 5.15, 6.72], "O44": [3.24, 7.64, 0.77], "O45": [4.36, 2.91, 2.72], "O46": [6.84, 2.3, 7.39], "O51": [5.42, 6.78, 7.55], "O52": [6.32, 0.71, 2.76], "O54": [3.06, 2.38, 10.97], "O55": [4.45, 0.3, 9.22], "O58": [1.1, 7.78, 6.19], "O61": [1.89, 9.53, 1.95], "O62": [4.61, -0.18, 1.01], "O67": [10.73, 8.81, 4.44], "O68": [10.01, 6.55, 6.05], "O69": [4.89, 8.7, 9.35], "O72": [10.48, 6.32, 3.59], "O73": [10.77, 8.23, 8.78], "O75": [5.6, 6.78, 1.81], "O77": [10.27, 4.02, 4.73], "O81": [3.53, 5.3, 1.8], "O83": [0.53, 7.5, 1.05], "O87": [8.61, 7.8, 2.1], "O89": [7.44, 8.06, 10.6], "O90": [6.66, 10.94, 6.08], "O93": [9.28, 9.71, 10.02], "O95": [0.78, 6.02, 3.64], "O96": [2.49, 9.54, 7.85], "Si104": [9.84, 9.97, 4.99], "Si105": [1.82, 8.39, 0.84], "Si109": [3.26, 4.04, 2.67], "Si111": [4.31, 6.41, 0.94]}}, {"charge": "+1", "unpaired_electrons": 1, "carriers": "on or beside the defect", "lowest_of_the_charges_tried_at_fermi_levels": "above 0.80 eV and below 1.09 eV", "formation_energy_in_r2scan_ev": 2.88, "correction_included_in_hse06_ev": 0.33, "bonds_of_the_added_Cr": "O at 1.64, O at 1.64, O at 1.68, O at 1.77 Å", "atoms_with_most_spin": [{"atom": "Cr112", "spin": 0.97}], "other_minima": [{"uncorrected_energy_over_this_in_hse06_ev": 0.54, "unpaired_electrons": 1, "carriers": "some trapped elsewhere in the film"}, {"uncorrected_energy_over_this_in_hse06_ev": 2.75, "unpaired_electrons": 1, "carriers": "some trapped elsewhere in the film"}], "unpaired_electrons_tried_in_either_method": [1], "starts": {"HSE06": 3, "r²SCAN": 7}, "largest_force_ev_per_angstrom": 0.047, "relaxed_positions_of_atoms_that_moved_over_0.15_angstrom": {"Al8": [3.45, 9.83, 9.39]}}, {"charge": "0", "unpaired_electrons": 2, "carriers": "on or beside the defect", "lowest_of_the_charges_tried_at_fermi_levels": "above 1.09 eV and below 2.83 eV", "formation_energy_in_r2scan_ev": 3.62, "bonds_of_the_added_Cr": "O at 1.71, O at 1.72, O at 1.73, O at 1.85 Å", "atoms_with_most_spin": [{"atom": "Cr112", "spin": 1.84}], "unpaired_electrons_tried_in_either_method": [0, 2], "starts": {"HSE06": 1, "r²SCAN": 10}, "largest_force_ev_per_angstrom": 0.011, "relaxed_positions_of_atoms_that_moved_over_0.15_angstrom": {"O55": [4.37, 0.38, 9.36], "O62": [4.62, 0.01, 1.1], "O76": [6.1, 2.53, 10.6], "Cr112": [5.4, 0.97, 10.59]}}, {"charge": "−1", "unpaired_electrons": 3, "carriers": "on or beside the defect", "lowest_of_the_charges_tried_at_fermi_levels": "above 2.83 eV and below 4.39 eV", "formation_energy_in_r2scan_ev": 5.96, "correction_included_in_hse06_ev": 0.04, "bonds_of_the_added_Cr": "O at 1.86, O at 1.90, O at 1.94, O at 2.00, O at 2.03, O at 2.46 Å", "atoms_with_most_spin": [{"atom": "Cr112", "spin": 2.81}], "unpaired_electrons_tried_in_either_method": [1, 3], "starts": {"HSE06": 2, "r²SCAN": 16}, "largest_force_ev_per_angstrom": 0.01, "relaxed_positions_of_atoms_that_moved_over_0.15_angstrom": {"Al3": [4.06, 4.67, 5.58], "Al4": [10.78, 6.92, 7.67], "Al9": [7.59, 3.27, 11.0], "Al13": [9.02, 2.21, 7.63], "Al15": [8.34, 3.72, 2.76], "Al16": [9.69, 1.34, 1.35], "Al24": [6.61, 4.89, 5.32], "Al27": [5.93, 2.13, 2.66], "O30": [0.62, 5.51, 7.95], "O31": [9.34, 2.21, 2.89], "O32": [6.8, 2.02, 4.09], "O34": [7.72, 4.8, 3.97], "O36": [7.96, 5.33, 6.31], "O40": [4.33, 10.1, 3.4], "O41": [2.96, 5.04, 6.79], "O42": [6.98, 3.23, 1.71], "O46": [6.98, 2.26, 7.48], "O47": [1.96, 1.34, 8.77], "O52": [5.89, 0.76, 1.56], "O54": [3.28, 2.28, 10.98], "O55": [4.2, 0.7, 9.27], "O56": [5.47, 3.66, 5.71], "O59": [0.27, 1.45, 0.8], "O61": [1.86, 9.43, 1.96], "O62": [4.37, -0.89, 0.48], "O64": [2.87, 6.52, 8.95], "O74": [4.36, 3.0, 8.41], "O76": [6.29, 2.62, 10.03], "O77": [10.24, 4.07, 4.53], "O83": [0.26, 7.57, 1.25], "O85": [7.52, 9.32, 8.17], "O86": [2.07, 3.79, 8.96], "O90": [6.74, 10.96, 6.22], "O94": [6.49, 4.65, 8.41], "Si106": [2.26, 5.26, 8.19], "Si107": [5.98, 3.15, 8.46], "Si108": [3.15, 2.32, 9.32], "Si110": [5.2, 10.24, 2.09], "Cr112": [5.36, 0.99, 10.71]}}, {"charge": "−2", "unpaired_electrons": 4, "carriers": "on or beside the defect", "lowest_of_the_charges_tried_at_fermi_levels": "above 4.39 eV", "formation_energy_in_r2scan_ev": 9.81, "correction_included_in_hse06_ev": 0.36, "bonds_of_the_added_Cr": "O at 1.93, O at 2.00, O at 2.02, O at 2.18, O at 2.39 Å", "atoms_with_most_spin": [{"atom": "Cr112", "spin": 3.67}], "unpaired_electrons_tried_in_either_method": [0, 2, 4], "starts": {"HSE06": 1, "r²SCAN": 20}, "largest_force_ev_per_angstrom": 0.017, "relaxed_positions_of_atoms_that_moved_over_0.15_angstrom": {"Al6": [11.16, 3.97, 8.84], "Al8": [3.44, 9.84, 9.42], "Al9": [7.66, 3.27, 11.16], "Al16": [9.69, 1.28, 1.42], "Al18": [2.92, 10.24, 3.11], "Al19": [1.3, 4.17, 3.78], "Al20": [1.81, 1.86, 1.36], "Al21": [7.24, 1.72, 5.92], "Al22": [6.52, 9.38, 9.7], "Al27": [6.23, 2.25, 3.02], "O32": [6.95, 2.74, 4.54], "O33": [3.12, 4.18, 4.17], "O34": [7.57, 5.1, 3.82], "O40": [4.45, 9.81, 3.92], "O41": [2.69, 5.39, 6.53], "O44": [2.71, 7.06, 0.8], "O45": [4.56, 2.55, 2.67], "O46": [7.04, 2.28, 7.59], "O51": [5.55, 7.0, 7.63], "O54": [3.32, 2.2, 11.02], "O55": [4.17, 0.4, 9.47], "O56": [5.21, 3.78, 5.98], "O59": [0.28, 1.44, 0.85], "O61": [2.03, 9.36, 1.92], "O62": [4.38, -0.29, 1.44], "O64": [2.88, 6.72, 8.76], "O74": [4.43, 2.78, 8.56], "O76": [6.38, 2.64, 10.15], "O77": [9.81, 4.03, 4.4], "O78": [3.95, 8.23, 5.95], "O80": [6.56, 9.3, 2.24], "O81": [4.09, 4.98, 1.81], "O82": [2.01, 3.47, 2.16], "O86": [1.91, 4.07, 8.68], "O90": [6.79, 11.04, 6.1], "O91": [6.76, 10.84, 10.67], "O94": [6.48, 4.64, 8.52], "O95": [1.13, 5.85, 3.87], "Si107": [6.03, 3.13, 8.59], "Si108": [3.41, 1.86, 9.42], "Si109": [3.56, 3.78, 2.65], "Si110": [5.44, 10.34, 2.81], "Cr112": [5.45, 1.12, 11.07]}}], "notes_on_the_results": {"warnings": ["HSE06 often shares a hole between two O in silica, as at five of our six sites of Al there, where spin resonance finds it on one."]}}